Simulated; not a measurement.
{"case": "F as an interstitial at the interface of SiO₂ on Si(001), abrupt model", "method": "The results below are calculated by density functional theory, and not measured. Each follows the name of its functional. The learned potential PET-MAD relaxed 338 starting structures. From its lowest, the roomiest holes, forms found in other regions and displacements of the best, r²SCAN in our DFT code (PAW, 500 eV, Gaussian smearing of 0.1 eV) relaxed 48 to 0.02 eV/Å on a shifted 3×3 k-mesh, and gave the listed sites' values on 6×6. The slab has a dipole correction. Its two ends are held, at the distance that PET-MAD's relaxation or else the clean cell gave, unless r²SCAN's stress across it was over 0.3 GPa and so reset that. HSE06, also in our DFT code, ran on the whole cell at r²SCAN's structures. Its value is its difference from r²SCAN on 3×3, added to r²SCAN's. Taking that on 2×2 instead moves the energies and shifts that are given by up to 0.07 eV. For the lower density, only each region's lowest site, and any undistorted rival of a distorted one, were relaxed again by r²SCAN in a wider cell, with spin where they had it and values on 3×3. The meshes leave a change of under about 0.03 eV between the densities unresolved. A site has spin only where a moment is given, but HSE06 also allows it on the others that have no wide gap. Nothing has spin–orbit coupling.", "check_against_measurements": "This method failed its check against measurements: at Si/SiO₂, r²SCAN missed six segregation energies from silicon's interior by 0.46 eV (root mean square), binding all five donors and acceptors 0.4 to 0.5 eV too weakly, and HSE06 did no better. Four energies that involve the oxide's interior put the dopant 2.5 to 4.6 eV too high there, and five potential steps missed measured changes in the band offset, mostly at unknown densities of dopant, by 1.06 eV, against 0.64 eV for guessing no change. No measurement tested the offsets themselves, which site is lowest, or any interface but SiO₂ on Si and on SiC.", "numerical_checks": "In 13 cases at insulators, r²SCAN single points in VASP came within 0.06 eV of our DFT code's for one segregation energy each and any shift, and a finer k-mesh moved those by up to 0.03 eV. A longer search found one lower site for that energy, of N by 0.18 eV, and a form of Se in Si that only a dense sheet can take.", "limits": "This is one ordered interface at 0 K, with one dopant atom in each cell. It has no steps, dislocations, vacancies, clusters or second phases, which can dominate a real sample, and nothing tests whether so much of the dopant would dissolve.", "interface": "Calculated figures here are r²SCAN's, unless another method is named. The slab has 29 Å of Si(001), at r²SCAN's lattice constant (a = 5.444 Å), under 15 Å of SiO₂. The oxide is one small network of SiO₄ tetrahedra, of about 2.2 g/cm³ on average, which stands in for the glass but repeats with the cell. The middle of its widest cage is about 2.9 Å from the nearest atom. No bond dangles, and hydrogen closes both outer faces. The cell has four Si atoms that bond both to O and to the semiconductor, with which they are counted. They lie in one plane, and each has two O neighbours. Two O atoms each bridge two of them. It is from 288 networks that were annealed by switching bonds under a model of springs. Of the denser ones with this bonding, the learned potential PET-MAD picked and annealed four of low energy, and r²SCAN's energies chose among those. A real interface has many local structures, and this is only one. It was relaxed in r²SCAN with its top free, and its outer atoms at both ends are held from then on. Two dozen coolings of 3 ps with PET-MAD, which began at 700 to 1900 K, reached no lower structure (by more than 0.015 eV, once r²SCAN had relaxed the nearest).", "definitions": "The segregation energy is that of the cell with F on the lowest site found at the interface, less that with it on the lowest found in one side's interior, both as an interstitial. It is negative where the dopant prefers the interface, which reaches from about 3.9 Å under the boundary to 4.3 Å over it. The boundary is the height at which Si, below, meets SiO₂. The energies in sites count from that lowest site at the interface. Every cell is neutral and has one dopant, so in an interior too the dopants form a sheet. Its carriers can pass to the other side, 1 to 2 nm away, so that reference isn't a bulk crystal's at a set Fermi level. The shift, or potential step, is the rise that the dopant gives to the bands of SiO₂ against those of Si, from the electrostatic potential at each side's deep atoms. F was also tried in place of O or Si, with DFT only where the potential put that near the lowest. Sites that replace different atoms are compared at the chemical potentials that the crystals Si and SiO₂ set, which is the oxygen-poor limit, with silica or germania in the quartz form.", "warnings": ["Some of these results are doubtful; see the notes after them."], "dopant_density_in_1e14_per_cm2": 1.69, "segregation_energy_eV": {"from the interior of Si": {"r2SCAN": -1.51, "HSE06": -1.34}, "from the interior of SiO₂": {"r2SCAN": null, "HSE06": null}}, "potential_step_eV": {"r2SCAN": 0.36, "HSE06": 0.35}, "lowest_site_at_the_interface": {"relaxed_in": "r2SCAN", "place": "the interface", "sort": "as an interstitial", "height_over_the_boundary_A": 1.1, "neighbours": "1 Si at 1.61 Å", "largest_move_of_another_atom_A": 0.6, "moment_muB": {"r2SCAN": 0.3}}, "partition_energy_eV": {"inside SiO₂ less inside Si": {"r2SCAN": null, "HSE06": null}}, "at_a_lower_density_in_r2SCAN": {"dopant_density_in_1e14_per_cm2": 0.84, "segregation_energy_eV": {"from the interior of Si": -1.4, "from the interior of SiO₂": null}, "potential_step_eV": 0.24, "neighbours_at_the_interface": "1 Si at 1.63 Å"}, "over_all_sorts_of_site_in_r2SCAN": {"lowest_sort": {"at the interface": "in place of O", "inside Si": "as an interstitial"}, "segregation_energy_eV": {"from the interior of Si": -1.68}, "potential_step_eV": -0.05}, "sites": [{"relaxed_in": "r2SCAN", "place": "the interior of Si", "sort": "as an interstitial", "height_over_the_boundary_A": -13.7, "neighbours": "2 Si at 1.76 to 1.78 Å", "counts_as_the_interface": false, "energy_eV": {"r2SCAN": 1.51, "HSE06": 1.34}}, {"relaxed_in": "r2SCAN", "place": "the interior of Si", "sort": "as an interstitial", "height_over_the_boundary_A": -12.3, "neighbours": "2 Si at 1.75 to 1.78 Å", "counts_as_the_interface": false, "energy_eV": {"r2SCAN": 1.52}}, {"relaxed_in": "r2SCAN", "place": "the interface", "sort": "in place of O", "height_over_the_boundary_A": 0.7, "neighbours": "1 Si at 1.61 Å", "replaces_atom": 138, "moved_off_that_site_A": 1.0, "largest_move_of_another_atom_A": 0.7, "moment_muB": {"r2SCAN": 1.0}, "counts_as_the_interface": true, "energy_eV": {"r2SCAN": -0.17, "HSE06": -0.36}, "potential_step_eV": {"r2SCAN": -0.05, "HSE06": -0.04}}, {"relaxed_in": "r2SCAN", "place": "the interface", "sort": "as an interstitial", "height_over_the_boundary_A": 0.9, "neighbours": "1 Si at 1.60 Å", "largest_move_of_another_atom_A": 0.8, "moment_muB": {"r2SCAN": 0.3}, "counts_as_the_interface": true, "energy_eV": {"r2SCAN": 0.16}, "potential_step_eV": {"r2SCAN": 0.25}}, {"relaxed_in": "r2SCAN", "place": "the interface", "sort": "as an interstitial", "height_over_the_boundary_A": 0.9, "neighbours": "1 Si at 1.61 Å", "largest_move_of_another_atom_A": 0.6, "counts_as_the_interface": true, "energy_eV": {"r2SCAN": 0.18}, "potential_step_eV": {"r2SCAN": 0.4}}, {"relaxed_in": "r2SCAN", "place": "the interface", "sort": "as an interstitial", "height_over_the_boundary_A": 1.0, "neighbours": "1 Si at 1.62 Å", "counts_as_the_interface": true, "energy_eV": {"r2SCAN": 0.14, "HSE06": 0.15}, "potential_step_eV": {"r2SCAN": 0.46, "HSE06": 0.44}}, {"relaxed_in": "r2SCAN", "place": "the interface", "sort": "as an interstitial", "height_over_the_boundary_A": 1.1, "neighbours": "1 Si at 1.61 Å", "largest_move_of_another_atom_A": 0.6, "moment_muB": {"r2SCAN": 0.3}, "counts_as_the_interface": true, "energy_eV": {"r2SCAN": 0.0, "HSE06": 0.0}, "potential_step_eV": {"r2SCAN": 0.36, "HSE06": 0.35}}, {"relaxed_in": "r2SCAN", "place": "the interface", "sort": "in place of O", "height_over_the_boundary_A": 1.6, "neighbours": "1 Si at 1.59 Å", "replaces_atom": 149, "moved_off_that_site_A": 0.8, "moment_muB": {"r2SCAN": 1.0}, "counts_as_the_interface": true, "energy_eV": {"r2SCAN": -0.17}, "potential_step_eV": {"r2SCAN": -0.28}}, {"relaxed_in": "r2SCAN", "place": "the interior of SiO₂", "sort": "as an interstitial", "height_over_the_boundary_A": 6.4, "neighbours": "1 Si at 1.69 Å", "largest_move_of_another_atom_A": 0.6, "moment_muB": {"r2SCAN": 0.5}, "counts_as_the_interface": false, "energy_eV": {"r2SCAN": 2.1}, "raises_the_upper_ends_levels_against_the_lowers_by_eV": {"r2SCAN": 2.63}}, {"relaxed_in": "r2SCAN", "place": "the interior of SiO₂", "sort": "in place of O", "height_over_the_boundary_A": 8.9, "neighbours": "2 Si at 1.76 to 1.80 Å", "replaces_atom": 135, "counts_as_the_interface": false, "energy_eV": {"r2SCAN": 2.15}, "raises_the_upper_ends_levels_against_the_lowers_by_eV": {"r2SCAN": -2.74}}], "change_in_an_electrons_potential_energy": {"about": "In r²SCAN, with the dopant on that lowest site: the median over the other atoms in slices of 4 Å, against the deep atoms of Si.", "height_over_the_boundary_A": [-29, -26, -22, -18, -14, -10, -6, -2, 3, 7, 10, 14], "eV": [0.0, 0.0, 0.0, 0.0, 0.0, 0.0, 0.01, 0.06, 0.3, 0.37, 0.36, 0.37]}, "why_null": ["For r²SCAN's segregation energy from SiO₂, HSE06's segregation energy from SiO₂, r²SCAN's partition energy, HSE06's partition energy and the lower density's energy from SiO₂: inside SiO₂ the dopant trades charge with Si, so that its energy there is largely that of charging the slab, and depends on its depth."], "structures": {"about": "Cartesian positions in Å, both relaxed in r²SCAN. The doped one has the lowest site at the interface, and began from PET-MAD's relaxed structure. Atoms count from 1.", "cell": [[7.6995, 0.0, 0.0], [0.0, 7.6995, 0.0], [0.0, 0.0, 59.0747]], "boundary_z": 36.48, "held_atoms": [81, 82, 83, 84, 85, 86, 87, 88, 89, 90, 91, 92, 93, 94, 95, 96, 103, 106, 109, 113, 117, 118, 119, 120, 122, 126, 132, 148, 150, 155], "clean": ["Si 3.843 2.349 35.931", "Si 3.910 5.507 36.017", "Si 7.666 1.525 35.892", "Si 0.000 6.081 36.007", "Si 5.747 1.912 34.605", "Si 5.798 5.778 34.652", "Si 1.916 1.953 34.639", "Si 1.952 5.795 34.719", "Si 5.817 3.858 33.279", "Si 5.726 7.686 33.264", "Si 1.970 0.003 33.310", "Si 1.887 3.890 33.304", "Si 3.845 3.860 31.965", "Si 3.836 7.684 31.887", "Si 0.009 0.011 31.967", "Si 0.009 3.881 31.897", "Si 3.846 1.942 30.580", "Si 3.842 5.756 30.556", "Si 0.011 1.927 30.582", "Si 0.001 5.809 30.562", "Si 5.778 1.935 29.223", "Si 5.774 5.785 29.205", "Si 1.927 1.933 29.210", "Si 1.921 5.780 29.196", "Si 5.781 3.855 27.851", "Si 5.770 0.014 27.851", "Si 1.930 0.010 27.845", "Si 1.918 3.853 27.842", "Si 3.852 3.856 26.491", "Si 3.852 0.011 26.482", "Si 7.698 0.009 26.491", "Si 7.697 3.853 26.480", "Si 3.851 1.935 25.123", "Si 3.852 5.781 25.127", "Si 7.698 1.928 25.121", "Si 7.698 5.783 25.127", "Si 5.774 1.931 23.760", "Si 5.775 5.781 23.764", "Si 1.925 1.932 23.763", "Si 1.925 5.781 23.766", "Si 5.775 3.856 22.401", "Si 5.774 0.005 22.401", "Si 1.926 0.005 22.403", "Si 1.924 3.857 22.403", "Si 3.849 3.856 21.041", "Si 3.849 0.005 21.039", "Si 0.000 0.005 21.041", "Si 0.000 3.856 21.040", "Si 3.850 1.930 19.680", "Si 3.849 5.779 19.678", "Si 0.000 1.930 19.680", "Si 0.000 5.780 19.679", "Si 5.775 1.929 18.319", "Si 5.775 5.779 18.318", "Si 1.925 1.929 18.318", "Si 1.925 5.779 18.317", "Si 5.775 3.854 16.957", "Si 5.775 0.004 16.957", "Si 1.925 0.004 16.957", "Si 1.925 3.854 16.956", "Si 3.850 3.853 15.596", "Si 3.850 0.003 15.595", "Si 0.000 0.003 15.596", "Si 0.000 3.853 15.595", "Si 3.850 1.928 14.234", "Si 3.850 5.777 14.235", "Si 0.000 1.928 14.234", "Si 0.000 5.778 14.234", "Si 5.775 1.927 12.873", "Si 5.775 5.777 12.874", "Si 1.925 1.927 12.873", "Si 1.925 5.777 12.874", "Si 5.775 3.852 11.513", "Si 5.775 0.002 11.513", "Si 1.925 0.002 11.513", "Si 1.925 3.852 11.513", "Si 3.850 3.850 10.153", "Si 3.850 0.000 10.153", "Si 7.700 0.000 10.153", "Si 7.700 3.850 10.153", "Si 3.850 1.925 8.796", "Si 3.850 5.775 8.796", "Si 0.000 1.925 8.796", "Si 0.000 5.775 8.796", "Si 5.775 1.925 7.435", "Si 5.775 5.775 7.435", "Si 1.925 1.925 7.435", "Si 1.925 5.775 7.435", "H 5.775 0.771 6.500", "H 5.775 3.079 6.500", "H 5.775 6.929 6.500", "H 5.775 4.621 6.500", "H 1.925 3.079 6.500", "H 1.925 0.771 6.500", "H 1.925 4.621 6.500", "H 1.925 6.929 6.500", "Si 2.503 0.457 43.244", "Si 2.191 3.413 42.902", "Si 4.037 0.150 38.207", "Si 5.508 4.362 40.157", "Si 4.369 4.125 49.252", "Si 5.080 4.545 43.106", "Si 2.013 3.015 51.055", "Si 2.470 4.147 39.978", "Si 6.377 7.444 40.085", "Si 1.561 7.623 50.669", "Si 7.018 1.248 45.543", "Si 1.193 6.640 45.684", "Si 6.255 0.644 50.595", "Si 7.571 4.039 44.654", "Si 5.582 0.017 43.004", "Si 5.006 1.425 47.889", "Si 6.701 3.592 51.201", "Si 0.070 3.739 38.158", "Si 3.050 6.673 48.126", "Si 1.749 7.223 40.291", "H 6.533 4.315 52.465", "H 2.274 3.100 52.499", "H 2.160 6.969 51.837", "H 5.153 7.504 51.079", "O 2.300 6.230 46.774", "O 3.147 3.852 50.273", "O 1.985 6.841 49.324", "O 1.953 0.068 41.785", "O 5.694 1.403 46.439", "O 6.261 2.039 51.434", "O 0.322 0.186 46.231", "O 2.261 3.235 41.296", "O 6.003 3.924 44.262", "O 5.458 6.111 43.092", "O 6.636 3.599 39.301", "O 7.649 7.562 50.820", "O 7.560 2.498 37.176", "O 2.856 0.152 39.306", "O 0.103 2.668 45.480", "O 6.081 0.992 49.020", "O 3.902 3.915 36.449", "O 7.693 7.671 36.447", "O 3.782 0.385 47.885", "O 0.258 7.572 39.765", "O 0.201 5.372 45.500", "O 6.602 0.662 44.080", "O 5.896 5.915 40.153", "O 3.508 4.247 43.390", "O 1.961 5.629 40.343", "O 6.090 0.429 41.524", "O 5.486 3.861 41.692", "O 0.554 3.650 50.724", "O 3.995 6.453 37.362", "O 2.066 1.465 50.578", "O 1.931 7.089 44.309", "O 3.784 1.404 37.243", "O 7.637 5.158 37.368", "O 4.124 5.525 48.493", "O 5.765 4.254 50.058", "O 0.829 4.162 43.343", "O 5.475 0.402 38.914", "O 4.458 2.914 48.187", "O 4.105 0.566 43.270", "O 1.557 3.595 38.774", "O 2.056 1.963 43.591", "O 4.027 4.136 39.540"], "doped": ["Si 3.826 2.337 35.966", "Si 4.049 5.495 36.019", "Si 7.586 1.498 35.913", "Si 0.490 6.165 36.477", "Si 5.703 1.914 34.593", "Si 5.851 5.730 34.551", "Si 1.878 1.924 34.693", "Si 1.999 5.766 34.695", "Si 5.774 3.824 33.224", "Si 5.721 7.672 33.260", "Si 1.954 -0.004 33.326", "Si 1.853 3.842 33.321", "Si 3.790 3.825 31.936", "Si 3.816 7.670 31.887", "Si 0.000 0.000 31.959", "Si -0.011 3.845 31.879", "Si 3.815 1.911 30.553", "Si 3.813 5.739 30.555", "Si 0.001 1.901 30.557", "Si -0.013 5.789 30.563", "Si 5.758 1.913 29.211", "Si 5.753 5.765 29.208", "Si 1.906 1.906 29.177", "Si 1.899 5.763 29.184", "Si 5.763 3.838 27.846", "Si 5.751 -0.010 27.844", "Si 1.910 -0.016 27.821", "Si 1.902 3.837 27.828", "Si 3.837 3.841 26.480", "Si 3.836 -0.010 26.468", "Si 7.675 -0.012 26.476", "Si 7.678 3.837 26.470", "Si 3.837 1.918 25.114", "Si 3.838 5.762 25.112", "Si 7.680 1.912 25.112", "Si 7.680 5.764 25.112", "Si 5.759 1.916 23.749", "Si 5.760 5.764 23.748", "Si 1.910 1.916 23.754", "Si 1.910 5.765 23.754", "Si 5.762 3.840 22.387", "Si 5.761 -0.009 22.388", "Si 1.913 -0.009 22.392", "Si 1.911 3.841 22.392", "Si 3.836 3.842 21.029", "Si 3.836 -0.008 21.028", "Si -0.011 -0.007 21.030", "Si -0.012 3.842 21.028", "Si 3.838 1.918 19.667", "Si 3.838 5.767 19.667", "Si -0.010 1.918 19.667", "Si -0.010 5.768 19.667", "Si 5.765 1.919 18.306", "Si 5.765 5.769 18.306", "Si 1.915 1.919 18.305", "Si 1.915 5.769 18.305", "Si 5.767 3.845 16.945", "Si 5.766 -0.005 16.945", "Si 1.917 -0.005 16.944", "Si 1.917 3.845 16.944", "Si 3.843 3.846 15.583", "Si 3.843 -0.004 15.583", "Si -0.008 -0.004 15.583", "Si -0.008 3.846 15.583", "Si 3.844 1.922 14.222", "Si 3.844 5.771 14.222", "Si -0.006 1.921 14.222", "Si -0.006 5.771 14.222", "Si 5.770 1.923 12.860", "Si 5.770 5.772 12.860", "Si 1.920 1.923 12.861", "Si 1.920 5.772 12.861", "Si 5.772 3.848 11.500", "Si 5.772 -0.002 11.500", "Si 1.922 -0.002 11.500", "Si 1.922 3.848 11.500", "Si 3.847 3.850 10.140", "Si 3.847 0.000 10.140", "Si 7.697 0.000 10.140", "Si 7.697 3.850 10.140", "Si 3.850 1.925 8.782", "Si 3.850 5.775 8.782", "Si 0.000 1.925 8.782", "Si 0.000 5.775 8.782", "Si 5.775 1.925 7.421", "Si 5.775 5.775 7.421", "Si 1.925 1.925 7.421", "Si 1.925 5.775 7.421", "H 5.775 0.771 6.487", "H 5.775 3.079 6.487", "H 5.775 6.929 6.487", "H 5.775 4.621 6.487", "H 1.925 3.079 6.487", "H 1.925 0.771 6.487", "H 1.925 4.621 6.487", "H 1.925 6.929 6.487", "Si 2.531 0.518 43.266", "Si 2.152 3.444 42.904", "Si 4.124 0.136 38.223", "Si 5.466 4.412 40.163", "Si 4.369 4.123 49.251", "Si 5.020 4.603 43.122", "Si 2.013 3.015 51.055", "Si 2.413 4.201 40.002", "Si 6.440 7.477 40.096", "Si 1.561 7.623 50.669", "Si 7.030 1.284 45.543", "Si 1.210 6.678 45.677", "Si 6.255 0.644 50.595", "Si 7.536 4.092 44.643", "Si 5.579 0.071 43.014", "Si 5.008 1.422 47.888", "Si 6.701 3.592 51.201", "Si -0.027 3.660 38.196", "Si 3.050 6.671 48.125", "Si 1.802 7.254 40.320", "H 6.533 4.315 52.465", "H 2.274 3.100 52.499", "H 2.160 6.969 51.837", "H 5.153 7.504 51.079", "O 2.290 6.229 46.778", "O 3.147 3.852 50.273", "O 1.989 6.840 49.326", "O 2.006 0.126 41.803", "O 5.701 1.399 46.440", "O 6.261 2.039 51.434", "O 0.364 0.243 46.222", "O 2.249 3.246 41.298", "O 5.963 3.990 44.268", "O 5.375 6.174 43.105", "O 6.531 3.536 39.328", "O 7.649 7.562 50.820", "O 7.559 2.352 37.281", "O 3.007 0.086 39.387", "O 0.068 2.729 45.482", "O 6.082 0.989 49.019", "O 3.929 3.910 36.461", "O 7.447 7.611 36.338", "O 3.785 0.381 47.880", "O 0.321 7.664 39.793", "O 0.191 5.434 45.467", "O 6.628 0.684 44.081", "O 5.998 5.927 40.124", "O 3.454 4.291 43.410", "O 1.889 5.653 40.440", "O 6.106 0.441 41.531", "O 5.416 3.930 41.702", "O 0.554 3.650 50.724", "O 4.214 6.476 37.317", "O 2.066 1.465 50.578", "O 1.986 7.125 44.321", "O 3.783 1.396 37.281", "O 7.391 4.983 37.275", "O 4.123 5.521 48.489", "O 5.765 4.254 50.058", "O 0.776 4.187 43.317", "O 5.561 0.438 38.910", "O 4.459 2.911 48.188", "O 4.131 0.693 43.293", "O 1.475 3.668 38.800", "O 2.025 2.004 43.616", "O 3.969 4.261 39.547", "F 1.612 6.508 37.585"]}, "notes_on_the_results": {"warnings": ["At the interface r²SCAN puts F 0.17 eV lower in place of O, so the main values aren't those of its lowest site.", "The doped cell has a partly filled band. So its step includes the band bending in Si by any carriers that balance the dopant's charge, and isn't a change in the band offset."]}, "run_times": ["r²SCAN relaxation in our DFT code, 63 runs (162 to 325 atoms): 82 to 1,468 s each on 16 vCPUs (AMD EPYC).", "search of the dopant's sites with the learned potential PET-MAD (162 atoms): 1,079 s on 16 vCPUs (AMD EPYC).", "r²SCAN single point in our DFT code, 21 runs (2 to 325 atoms): 4 to 360 s each on 16 vCPUs (AMD EPYC).", "r²SCAN single point in our DFT code, 8 runs (162 to 325 atoms): 234 to 579 s each on 32 vCPUs (AMD EPYC).", "HSE06 single point in our DFT code, 6 runs (162 to 163 atoms): 182 to 355 s each on 32 vCPUs (AMD EPYC).", "HSE06 single point in our DFT code, 6 runs (2 to 163 atoms): 7 to 292 s each on 16 vCPUs (AMD EPYC).", "run in our DFT code that needed a larger machine (163 atoms): 466 s on 16 vCPUs (AMD EPYC).", "r²SCAN relaxation in our DFT code (325 atoms): 899 s on 32 vCPUs (AMD EPYC).", "r²SCAN band edges of a bulk crystal in our DFT code, 2 runs (2 atoms): 4 to 5 s each on 16 vCPUs (AMD EPYC).", "HSE06 band edges of a bulk crystal in our DFT code (2 atoms): 6 s on 16 vCPUs (AMD EPYC)."]}